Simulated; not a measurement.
{"formula": "PbFe3(PO4)(SO4)(OH)6", "space_group": "R3m", "property": "orbital make-up of the electronic states", "method": {"name": "r²SCAN+U (U = 2.5 eV on Fe), with Löwdin's projections of the states", "program": "our DFT code", "known_error": "In our tests on eleven compounds of Cr to Ni, VASP's U, which acts on other orbitals than our DFT code's, gave the d states 1 to 9 points more of the valence edge, in one made the lowest empty state another band's, and moved the d states' centre up by up to 0.4 eV and the anion's p down by up to 0.6 in the five where those were compared, while another choice of orbitals often changes a share by 10 to 60% of itself."}, "notes": ["Our DFT code projects the states on free atoms' orbitals, made orthogonal by Löwdin's method, and our own script averages over energy, so counts and shares are approximate.", "A shell's centre is the mean energy of the middle 80% of its filled states, over all its element's atoms, and its marks are the means around their 10% and 90% points. Its count includes its share of the bonds, so a formally empty shell has one too.", "What a shell has below the lowest energy that is counted, as in the 2s bands of N, O and F, is left out, so its count can be short.", "Energies are from the valence-band top, and states are counted down to −12 eV, or −17 for Pb 6s. A shell may have gaps between its marks, so its centre is a mean and needn't be a level. Weight in a distant band can pull a mark far out, and the centre too.", "The U lowers the filled states of the shell that it acts on and raises the empty ones, so these figures depend on its size.", "The shares of the highest filled and the lowest empty state are means over any states that are degenerate with them. Those within 0.3 eV can differ, since a flatter band nearby can outweigh that state.", "The rest of the states lies in shells that aren't named, such as most elements' outer s, or in no orbital, as between the atoms. Most metals' empty p shells aren't projected on, so their neighbours' counts and shares take in part of that weight.", "These states are calculated without spin–orbit coupling, which would split Pb 6p.", "The remaining notes are on the crystal's structure and ground state.", "In our tests on oxides, the gap in r²SCAN with a U missed measured ones by 0.5 eV on average, and was about as often too wide as too narrow.", "r²SCAN+U can choose the wrong magnetic order, or give one to a crystal that really has none."], "caution": "The crystal's structure or ground state is in some doubt; see the notes after the results.", "values": {"filled_shells": {"Pb 6s": {"electrons_per_atom": 1.9, "centre_eV": -5.12, "lower_mark_eV": -7.8, "upper_mark_eV": -0.6}, "Pb 6p": {"electrons_per_atom": 0.8, "centre_eV": -3.52, "lower_mark_eV": -7.2, "upper_mark_eV": -1.6}, "Fe 3d": {"electrons_per_atom": 5.6, "centre_eV": -5.72, "lower_mark_eV": -7.4, "upper_mark_eV": -1.8}, "H 1s": {"electrons_per_atom": 0.3, "centre_eV": -6.05, "lower_mark_eV": -7.6, "upper_mark_eV": -4.1}, "P 3p": {"electrons_per_atom": 1.0, "centre_eV": -4.73, "lower_mark_eV": -6.6, "upper_mark_eV": -2.3}, "S 3p": {"electrons_per_atom": 1.2, "centre_eV": -6.63, "lower_mark_eV": -7.7, "upper_mark_eV": -3.8}, "O 2p": {"electrons_per_atom": 5.0, "centre_eV": -3.15, "lower_mark_eV": -6.9, "upper_mark_eV": -0.7}}, "shares_within_0.3_eV_of_the_valence_band_top_percent": {"O 2p": 85, "Fe 3d": 11, "Pb 6s": 1, "the rest": 2}, "shares_within_0.3_eV_of_the_conduction_band_bottom_percent": {"Fe 3d": 92, "O 2p": 6, "the rest": 1}, "shares_of_the_highest_filled_state_percent": {"O 2p": 80, "Fe 3d": 17, "the rest": 3}, "shares_of_the_lowest_empty_state_percent": {"Fe 3d": 93, "O 2p": 5, "H 1s": 1, "the rest": 1}}, "structure": {"cell": {"a": 7.317, "c": 16.776}, "sites": [["Pb", "3a", 0, 0, -0.0021], ["Fe", "9b", 0.164, 0.836, 0.8279], ["H", "9b", 0.1337, 0.8663, 0.556], ["H", "9b", 0.1978, 0.8022, 0.1083], ["P", "3a", 0, 0, 0.6843], ["S", "3a", 0, 0, 0.3091], ["O", "3a", 0, 0, 0.3967], ["O", "3a", 0, 0, 0.5937], ["O", "9b", 0.1144, 0.8856, 0.7172], ["O", "9b", 0.1264, 0.8736, 0.1303], ["O", "9b", 0.207, 0.793, 0.5357], ["O", "9b", 0.2229, 0.7771, 0.9461]], "relaxed_in": "r²SCAN+U (U = 2.5 eV on Fe)", "starting_structure": "a measured one from the Crystallography Open Database"}, "ground_state": {"method": "r²SCAN+U", "program": "our DFT code", "energy_above_hull_meV_per_atom": 0, "magnetic_order": "antiferromagnetic"}, "notes_on_the_results": {"notes": ["The remaining notes are on the crystal's structure and ground state.", "A non-collinear magnetic order, of which none was calculated, is likely to be lower.", "In its magnetic order, a distortion shifts atoms by up to 0.08 Å, which is averaged out in the structure that is given."]}, "run_times": {"this_property": ["Our DFT code, r²SCAN+U single point with density of states (52 atoms, 60 k-points, 450-point k-mesh for the density of states, spin-polarised): 14 min on 16 vCPUs (AMD EPYC)."]}}